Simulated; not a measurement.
{"material": "P6₃/mmc Ti₃SiC₂(0001) on R-3m Bi₄Se₃(0001)", "family": "joints between two conductors", "design": {"substrate": "Bi4Se3", "film": "Ti3SiC2", "fit": 1}, "method": "One abrupt interface between two stoichiometric slabs in vacuum, at 0 K, with the film strained to the substrate. Indices are on the axes of each space group's standard setting. Each crystal was relaxed beforehand in r²SCAN+rVV10 in VASP. The learned potential PET-MAD ranked its faces and endings, and with D3 chose the arrangement, and but for magnetic metals and some other magnets set the film's thinning and inner displacements and each slab's far face, which DFT holds as they are. r²SCAN+rVV10 in our DFT code (PAW, 480 eV, dipole correction) relaxed up to 6 Å on each side of the interface, and the same atoms of each slab alone, for up to three pairs of endings. The values are those of the pair with the highest work of separation less the cost of its two cuts, which is the potential's less what the bare slabs gain in DFT.", "check_against_measurements": {"summary": "The works were compared with published values for 30 pairs. The 6 pairs of solid elements, whose values rest on estimated surface energies, were 0.27 J/m² off (root mean square), but the 24 of a metal on a carbide, nitride or boride, mostly measured as liquid drops and then raised by 28% (the median by which the solid metals' calculated surface energies exceed their liquids' measured surface tensions), were 1.3 J/m² too high on average, and their differences hardly beat predicting none (1.15 against 1.26 J/m²). The work functions of 41 faces, nearly all of elements, were 0.31 eV off, and 0.11 eV too low on average. Works between other compounds, and the distance, are unchecked. About a fifth of the library was added after this comparison: most of its magnets, ordered alloys and semimetals, every crystal of over 24 atoms, and those with Pr, Nd or a noble gas.", "properties": {"work of separation": {"bar": "missed, with an error in a change of 1.18 J/m², against a bar of 0.45 and 1.44 for predicting no change", "least_change_taken_as_resolved": "1.45 J/m²"}, "contact potential": {"bar": "missed, with an error in a change of 0.41 eV, against a bar of 0.30 and 0.82 for predicting no change", "least_change_taken_as_resolved": "0.45 eV"}}}, "warnings": ["Nothing tests how far the two crystals would react in time, or whether this interface could be grown. Other faces, endings or oxygen contents can give very different values."], "caution": "Some of these results are doubtful; see the notes after them.", "substrate": {"formula": "Bi4Se3", "space_group": "R-3m", "lattice_lengths_A": [4.275, 4.275, 40.73], "face": "(0001)", "cells_in_the_ending": 1, "outer_planes_before_relaxing": "Se, Bi at 1.5 Å", "on_the_relaxed_bare_face": "each element's outermost atom lies at a depth of 0.0 Å for Se and 1.5 Å for Bi", "bare_work_function_eV": 4.96}, "film": {"formula": "Ti3SiC2", "space_group": "P6_3/mmc", "lattice_lengths_A": [3.066, 3.066, 17.651], "face": "(0001)", "cells_in_the_ending": 1, "outer_planes_before_relaxing": "Ti, C at 1.1 Å, Ti at 2.4 Å", "on_the_relaxed_bare_face": "each element's outermost atom lies at a depth of 0.0 Å for Ti, 1.0 Å for C and 6.6 Å for Si", "note": "The lattice lengths are the unstrained crystal's, and the bare levels the strained film's.", "bare_work_function_eV": 4.73}, "fit": "13 cells of Ti₃SiC₂(0001) on 7 of Bi₄Se₃(0001), with [52-70] along [41-50], in 110.8 Å² and 205 atoms; the film is strained by +2.3% and +2.3% in the plane and −1.7% along its normal", "values": {"work_of_separation_J_per_m2": 3.2, "shortest_distance_across_A": 2.48, "contact_potential_eV": -0.22}, "standard_errors": {}, "definitions": {"work_of_separation_J_per_m2": "The energy to part the interface into two relaxed slabs, with the film still strained.", "shortest_distance_across_A": "The shortest distance between an atom of the substrate and one of the film.", "contact_potential_eV": "The film's work function less the substrate's, on the bare faces that join."}, "search": ["the learned potential PET-MAD, with D3's dispersion, relaxed 64 placings of 4 pairs of endings, and has a work of separation of 3.41 J/m² for this one", "Bi₄Se₃ ends, before relaxing and in one cell of its face, in Se, Bi at 1.5 Å", "Ti₃SiC₂ ends, before relaxing and in one cell of its face, in Ti, C at 1.1 Å, Ti at 2.4 Å"], "other_endings": ["in the same DFT with Bi₄Se₃ ending in Bi, Bi at 1.7 Å, which ranks 1.50 J/m² behind: contact potential +0.32 eV and work of separation 1.70 J/m², with a bare work function of 4.42 eV for Bi₄Se₃ and Ti–Bi nearest across (its joined cell's furthest atom, of Bi, moved 0.28 Å)"], "bonding": "shortest distance across 2.48 Å (Ti–Se, the film's atom first); contacts within 1.17 times their covalent radii and 0.7 Å of both atoms' shortest: Ti–Se 19.0 per nm² at 2.48–2.84 Å, Ti–Bi 9.9 per nm² at 2.92–3.28 Å", "structure": {"cell_A": [[-2.137, 11.106, 0.0], [-8.55, -7.404, 0.0], [0.0, 0.0, 43.2]], "symbols": "Bi Bi Se Bi Se Bi Se Bi Bi Se Bi Se Bi Se Bi Bi Se Bi Se Bi Se Bi Bi Se Bi Se Bi Se Bi Bi Se Bi Se Bi Se Bi Bi Se Bi Se Bi Se Bi Bi Se Bi Se Bi Se Si Ti C Ti C Ti Si Ti C Ti C Ti Si Ti C Ti C Ti Si Ti C Ti C Ti Si Ti C Ti C Ti Si Ti C Ti C Ti Si Ti C Ti C Ti Si Ti C Ti C Ti Si Ti C Ti C Ti Si Ti C Ti C Ti Si Ti C Ti C Ti Si Ti C Ti C Ti Si Ti C Ti C Ti Si Ti C Ti C Ti Si Ti C Ti C Ti Si Ti C Ti C Ti Si Ti C Ti C Ti Si Ti C Ti C Ti Si Ti C Ti C Ti Si Ti C Ti C Ti Si Ti C Ti C Ti Si Ti C Ti C Ti Si Ti C Ti C Ti Si Ti C Ti C Ti Si Ti C Ti C Ti Si Ti C Ti C Ti", "substrate_atoms": 49, "positions_from_the_learned_potential_A": [[-4.27, -2.47, 7.13], [-8.55, 0.0, 8.87], [-6.41, -1.23, 11.47], [-4.27, -2.47, 12.97], [-6.47, -3.64, 14.84], [-6.33, -1.14, 16.28], [-4.25, -2.43, 18.63], [-6.41, 1.23, 7.13], [-10.69, 3.7, 8.87], [-8.55, 2.47, 11.47], [-6.41, 1.23, 12.97], [-8.4, -0.09, 14.84], [-8.6, 1.99, 18.26], [-5.78, 0.66, 18.71], [-2.14, 1.23, 7.13], [-6.41, 3.7, 8.87], [-4.27, 2.47, 11.47], [-2.14, 1.23, 12.97], [-4.21, 0.04, 14.82], [-3.79, 2.98, 18.07], [-2.34, 0.33, 18.69], [-4.27, 4.94, 7.13], [-6.41, -3.7, 8.87], [-6.41, 6.17, 11.47], [-4.27, 4.94, 12.97], [-6.44, 3.87, 14.91], [-6.52, 6.2, 16.29], [-4.94, 5.63, 18.69], [-8.55, 4.94, 7.13], [-2.14, 3.7, 8.87], [-8.55, -4.93, 11.47], [-8.55, 4.94, 12.97], [-0.12, -0.09, 14.89], [-0.59, 2.63, 18.07], [-8.28, 5.76, 18.69], [-8.55, -2.47, 7.13], [-4.27, 7.4, 8.87], [-2.14, 6.17, 11.47], [-8.55, -2.47, 12.97], [-2.14, 3.7, 14.56], [-1.92, 5.6, 18.08], [-7.6, -2.18, 18.69], [-2.14, 8.64, 7.13], [-4.27, 0.0, 8.87], [-2.14, -1.23, 11.47], [-2.14, 8.64, 12.97], [-4.28, 7.34, 14.83], [-2.12, -1.32, 16.27], [-2.99, 8.5, 18.72], [-3.76, 2.97, 36.07], [-2.11, 3.73, 33.96], [-2.28, 1.92, 32.87], [-3.76, 2.97, 31.6], [-2.11, 3.73, 30.33], [-2.28, 1.92, 29.25], [-3.75, 2.96, 27.26], [-2.28, 1.92, 25.27], [-2.11, 3.72, 24.19], [-3.75, 2.96, 22.93], [-2.29, 1.93, 21.65], [-2.1, 3.73, 20.58], [-2.44, 0.13, 36.07], [-0.8, 0.88, 33.96], [-3.1, 10.18, 32.87], [-2.44, 0.12, 31.6], [-0.8, 0.88, 30.33], [-3.1, 10.18, 29.25], [-2.44, 0.12, 27.26], [-3.1, 10.18, 25.27], [-0.8, 0.88, 24.19], [-2.46, 0.11, 22.92], [-3.11, 10.2, 21.66], [-0.83, 0.91, 20.66], [-0.64, 2.69, 36.07], [-7.54, -3.96, 33.96], [-7.7, -5.77, 32.87], [-0.63, 2.68, 31.6], [-7.54, -3.96, 30.33], [-7.7, -5.77, 29.25], [-0.63, 2.68, 27.26], [-7.7, -5.77, 25.27], [-7.53, -3.96, 24.19], [-0.62, 2.69, 22.93], [-7.69, -5.78, 21.65], [-7.53, -4.01, 20.56], [-3.27, 8.38, 36.07], [-10.17, 1.73, 33.96], [-1.78, 7.33, 32.87], [-3.26, 8.38, 31.6], [-10.17, 1.73, 30.33], [-1.78, 7.33, 29.25], [-3.26, 8.37, 27.26], [-1.78, 7.33, 25.27], [-10.18, 1.73, 24.2], [-3.29, 8.38, 22.93], [-1.78, 7.33, 21.68], [-10.14, 1.74, 20.7], [-10.01, 3.54, 36.07], [-8.36, 4.3, 33.96], [-8.52, 2.49, 32.87], [-10.0, 3.53, 31.6], [-8.36, 4.29, 30.33], [-8.52, 2.49, 29.25], [-10.0, 3.53, 27.26], [-8.52, 2.49, 25.27], [-8.36, 4.3, 24.2], [-10.01, 3.55, 22.95], [-8.53, 2.48, 21.79], [-8.37, 4.22, 20.63], [-6.06, -5.0, 36.07], [-6.55, 6.86, 33.96], [-6.71, 5.05, 32.87], [-6.06, -5.01, 31.6], [-6.55, 6.86, 30.33], [-6.72, 5.05, 29.25], [-6.06, -5.01, 27.26], [-6.71, 5.05, 25.27], [-6.55, 6.86, 24.18], [-6.04, -5.0, 22.91], [-6.72, 5.04, 21.63], [-6.56, 6.83, 20.48], [-1.95, 5.54, 36.07], [-8.85, -1.12, 33.96], [-9.02, -2.92, 32.87], [-1.95, 5.53, 31.6], [-8.85, -1.12, 30.33], [-9.02, -2.92, 29.25], [-1.95, 5.53, 27.26], [-9.02, -2.92, 25.27], [-8.85, -1.13, 24.2], [-1.95, 5.53, 22.93], [-9.01, -2.93, 21.64], [-8.86, -1.12, 20.63], [-8.69, 0.7, 36.07], [-7.04, 1.45, 33.96], [-7.21, -0.36, 32.87], [-8.69, 0.69, 31.6], [-7.04, 1.45, 30.33], [-7.21, -0.36, 29.25], [-8.69, 0.69, 27.26], [-7.21, -0.36, 25.27], [-7.04, 1.44, 24.2], [-8.69, 0.67, 22.96], [-7.22, -0.37, 21.65], [-7.08, 1.45, 20.69], [-6.88, 3.26, 36.07], [-5.24, 4.01, 33.96], [-5.4, 2.21, 32.87], [-6.88, 3.25, 31.6], [-5.24, 4.01, 30.33], [-5.4, 2.21, 29.25], [-6.88, 3.25, 27.26], [-5.4, 2.21, 25.27], [-5.23, 4.02, 24.19], [-6.87, 3.26, 22.95], [-5.4, 2.21, 21.68], [-5.19, 4.02, 20.65], [-5.07, 5.82, 36.07], [-3.43, 6.57, 33.96], [-3.59, 4.77, 32.87], [-5.07, 5.81, 31.6], [-3.43, 6.57, 30.33], [-3.59, 4.77, 29.25], [-5.07, 5.81, 27.26], [-3.59, 4.77, 25.27], [-3.43, 6.57, 24.19], [-5.08, 5.83, 22.91], [-3.58, 4.78, 21.65], [-3.39, 6.61, 20.57], [-7.38, -2.15, 36.07], [-5.73, -1.4, 33.96], [-5.89, -3.2, 32.87], [-7.37, -2.16, 31.6], [-5.73, -1.4, 30.33], [-5.89, -3.2, 29.25], [-7.37, -2.16, 27.26], [-5.89, -3.2, 25.27], [-5.72, -1.41, 24.18], [-7.36, -2.17, 22.91], [-5.89, -3.21, 21.58], [-5.75, -1.37, 20.49], [-5.57, 0.41, 36.07], [-3.92, 1.16, 33.96], [-4.08, -0.64, 32.87], [-5.56, 0.4, 31.6], [-3.92, 1.16, 30.33], [-4.08, -0.64, 29.25], [-5.56, 0.4, 27.26], [-4.08, -0.64, 25.27], [-3.92, 1.16, 24.19], [-5.56, 0.39, 22.92], [-4.09, -0.64, 21.59], [-3.96, 1.19, 20.57], [-4.25, -2.44, 36.07], [-2.6, -1.68, 33.96], [-4.91, 7.62, 32.87], [-4.25, -2.45, 31.6], [-2.6, -1.69, 30.33], [-4.91, 7.62, 29.25], [-4.25, -2.45, 27.26], [-4.91, 7.62, 25.27], [-2.61, -1.69, 24.18], [-4.25, -2.45, 22.87], [-4.91, 7.62, 21.58], [-2.58, -1.67, 20.49]], "relaxed_positions_A": [[-4.27, -2.47, 7.13], [-8.55, 0.0, 8.87], [-6.41, -1.23, 11.47], [-4.27, -2.47, 12.97], [-6.48, -3.66, 14.86], [-6.36, -1.14, 16.29], [-4.32, -2.44, 18.64], [-6.41, 1.23, 7.13], [-10.69, 3.7, 8.87], [-8.55, 2.47, 11.47], [-6.41, 1.23, 12.97], [-8.41, -0.05, 14.91], [-8.59, 2.49, 18.31], [-5.8, 0.65, 18.68], [-2.14, 1.23, 7.13], [-6.41, 3.7, 8.87], [-4.27, 2.47, 11.47], [-2.14, 1.23, 12.97], [-4.22, 0.04, 14.85], [-3.57, 3.04, 17.96], [-2.4, 0.23, 18.71], [-4.27, 4.94, 7.13], [-6.41, -3.7, 8.87], [-6.41, 6.17, 11.47], [-4.27, 4.94, 12.97], [-6.43, 3.85, 14.91], [-6.52, 6.18, 16.25], [-5.04, 5.62, 18.73], [-8.55, 4.94, 7.13], [-2.14, 3.7, 8.87], [-8.55, -4.93, 11.47], [-8.55, 4.94, 12.97], [-0.13, -0.1, 14.91], [-0.56, 2.32, 18.05], [-8.28, 5.81, 18.71], [-8.55, -2.47, 7.13], [-4.27, 7.4, 8.87], [-2.14, 6.17, 11.47], [-8.55, -2.47, 12.97], [-2.12, 3.71, 14.56], [-2.02, 5.7, 18.04], [-7.76, -2.27, 18.63], [-2.14, 8.64, 7.13], [-4.27, 0.0, 8.87], [-2.14, -1.23, 11.47], [-2.14, 8.64, 12.97], [-4.26, 7.31, 14.86], [-2.12, -1.34, 16.24], [-3.05, 8.44, 18.71], [-3.81, 2.95, 36.07], [-2.16, 3.7, 33.95], [-2.32, 1.9, 32.86], [-3.8, 2.94, 31.6], [-2.16, 3.7, 30.33], [-2.32, 1.89, 29.24], [-3.8, 2.94, 27.25], [-2.32, 1.89, 25.26], [-2.16, 3.7, 24.18], [-3.8, 2.93, 22.92], [-2.32, 1.9, 21.62], [-2.15, 3.69, 20.57], [-2.49, 0.1, 36.07], [-0.85, 0.85, 33.95], [-3.15, 10.15, 32.86], [-2.49, 0.09, 31.6], [-0.84, 0.85, 30.33], [-3.15, 10.15, 29.24], [-2.49, 0.09, 27.25], [-3.15, 10.15, 25.26], [-0.85, 0.85, 24.19], [-2.51, 0.08, 22.91], [-3.15, 10.15, 21.65], [-0.85, 0.84, 20.64], [-0.68, 2.66, 36.07], [-7.59, -3.99, 33.95], [-7.75, -5.79, 32.86], [-0.68, 2.65, 31.6], [-7.59, -3.99, 30.33], [-7.75, -5.79, 29.24], [-0.68, 2.65, 27.25], [-7.75, -5.79, 25.26], [-7.58, -3.99, 24.18], [-0.67, 2.66, 22.93], [-7.74, -5.8, 21.65], [-7.57, -4.04, 20.56], [-3.31, 8.36, 36.07], [-10.22, 1.71, 33.95], [-1.83, 7.31, 32.86], [-3.31, 8.35, 31.6], [-10.22, 1.7, 30.33], [-1.83, 7.31, 29.24], [-3.31, 8.35, 27.25], [-1.83, 7.31, 25.26], [-10.22, 1.7, 24.19], [-3.33, 8.36, 22.92], [-1.83, 7.31, 21.65], [-10.19, 1.72, 20.64], [-10.06, 3.52, 36.07], [-8.41, 4.27, 33.95], [-8.57, 2.46, 32.86], [-10.05, 3.51, 31.6], [-8.41, 4.27, 30.33], [-8.57, 2.46, 29.24], [-10.05, 3.51, 27.25], [-8.57, 2.46, 25.26], [-8.41, 4.27, 24.19], [-10.05, 3.51, 22.95], [-8.57, 2.46, 21.72], [-8.41, 4.23, 20.64], [-6.11, -5.03, 36.07], [-6.6, 6.83, 33.95], [-6.76, 5.03, 32.86], [-6.11, -5.04, 31.6], [-6.6, 6.83, 30.33], [-6.76, 5.03, 29.24], [-6.11, -5.04, 27.25], [-6.76, 5.03, 25.26], [-6.6, 6.84, 24.17], [-6.09, -5.03, 22.91], [-6.75, 5.02, 21.64], [-6.61, 6.82, 20.5], [-2.0, 5.51, 36.07], [-8.9, -1.14, 33.95], [-9.07, -2.95, 32.86], [-2.0, 5.5, 31.6], [-8.9, -1.14, 30.33], [-9.07, -2.95, 29.24], [-2.0, 5.5, 27.25], [-9.07, -2.95, 25.26], [-8.9, -1.15, 24.18], [-2.0, 5.5, 22.92], [-9.07, -2.94, 21.62], [-8.92, -1.16, 20.62], [-8.74, 0.67, 36.07], [-7.09, 1.42, 33.95], [-7.26, -0.38, 32.86], [-8.74, 0.66, 31.6], [-7.09, 1.42, 30.33], [-7.26, -0.38, 29.24], [-8.74, 0.66, 27.25], [-7.26, -0.38, 25.26], [-7.09, 1.41, 24.18], [-8.74, 0.66, 22.94], [-7.27, -0.39, 21.62], [-7.13, 1.44, 20.62], [-6.93, 3.23, 36.07], [-5.28, 3.98, 33.95], [-5.45, 2.18, 32.86], [-6.93, 3.22, 31.6], [-5.28, 3.98, 30.33], [-5.45, 2.18, 29.24], [-6.93, 3.22, 27.25], [-5.45, 2.18, 25.26], [-5.28, 3.99, 24.18], [-6.92, 3.22, 22.94], [-5.46, 2.17, 21.64], [-5.26, 3.98, 20.61], [-5.12, 5.8, 36.07], [-3.48, 6.55, 33.95], [-3.64, 4.74, 32.86], [-5.12, 5.79, 31.6], [-3.48, 6.55, 30.33], [-3.64, 4.74, 29.24], [-5.12, 5.78, 27.25], [-3.64, 4.74, 25.26], [-3.48, 6.54, 24.18], [-5.12, 5.8, 22.91], [-3.64, 4.73, 21.61], [-3.46, 6.59, 20.57], [-7.42, -2.18, 36.07], [-5.78, -1.43, 33.95], [-5.94, -3.23, 32.86], [-7.42, -2.19, 31.6], [-5.78, -1.43, 30.33], [-5.94, -3.23, 29.24], [-7.42, -2.19, 27.25], [-5.94, -3.23, 25.26], [-5.77, -1.43, 24.17], [-7.41, -2.2, 22.9], [-5.95, -3.23, 21.59], [-5.79, -1.41, 20.48], [-5.62, 0.38, 36.07], [-3.97, 1.14, 33.95], [-4.13, -0.67, 32.86], [-5.61, 0.38, 31.6], [-3.97, 1.14, 30.33], [-4.13, -0.67, 29.24], [-5.61, 0.37, 27.25], [-4.13, -0.67, 25.26], [-3.97, 1.13, 24.17], [-5.61, 0.36, 22.9], [-4.15, -0.66, 21.59], [-4.01, 1.14, 20.55], [-4.3, -2.46, 36.07], [-2.65, -1.71, 33.95], [-4.96, 7.59, 32.86], [-4.3, -2.47, 31.6], [-2.65, -1.71, 30.33], [-4.96, 7.59, 29.24], [-4.3, -2.47, 27.25], [-4.95, 7.59, 25.26], [-2.66, -1.72, 24.17], [-4.3, -2.47, 22.87], [-4.96, 7.59, 21.61], [-2.64, -1.72, 20.5]], "largest_force_eV_per_A": 0.066}, "notes_on_the_results": {"warnings": ["Bi₄Se₃ has few states at its Fermi level, which its faces, strain or doping can therefore move, and it's calculated without spin–orbit coupling.", "The joined cell has rearranged, moving an atom of Bi in Bi₄Se₃ by 1.6 Å, and another search could end elsewhere.", "The crystals have begun to react or mix, and the values include that. These atoms have lost at least half of their shortest bonds to their own crystal, and are bonded to the other: 3 Bi of Bi₄Se₃ (from Se to Ti).", "In the joined cell, through much of the slab of Bi₄Se₃, some distances between neighbours have changed by about 0.4 Å beyond any strain, so it may no longer have the structure that is named."]}, "run_times": ["structure search with the learned potential PET-MAD and D3 (205 atoms): 504 s on 16 vCPUs (Intel Xeon).", "r²SCAN+rVV10 relaxation of a slab in our DFT code, 5 runs (49 to 205 atoms): 25 to 2,618 s each on 16 vCPUs (AMD EPYC, Intel Xeon).", "r²SCAN+rVV10 single point of a slab in our DFT code, 2 runs (205 atoms): 324 to 480 s each on 60 vCPUs (Intel Xeon).", "r²SCAN+rVV10 single point of a slab in our DFT code, 3 runs (49 to 156 atoms): 47 to 188 s each on 16 vCPUs (AMD EPYC, Intel Xeon)."]}